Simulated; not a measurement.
{"formula": "ZrPd7Al2", "space_group": "I4/mmm", "property": "orbital make-up of the electronic states", "method": {"name": "r²SCAN, with Löwdin's projections of the states", "program": "our DFT code", "known_error": "In our tests on 61 crystals, our DFT code and VASP agreed within 0.05 eV on a centre and 1 point on a share nine times in ten, but another choice of orbitals often changes a share by 10 to 60% of itself, and typically moves a centre by 0.1 eV, or by 0.3 for an early metal's d and 0.7 for a metal's p."}, "notes": ["Our DFT code projects the states on free atoms' orbitals, made orthogonal by Löwdin's method, and our own script averages over energy, so counts and shares are approximate.", "A shell's centre is the mean energy of the middle 80% of its filled states, over all its element's atoms, and its marks are the means around their 10% and 90% points. Its count includes its share of the bonds, so a formally empty shell has one too.", "Energies are from the Fermi level, and states are counted down to −12 eV, or −17 for Zr 4d and Al 3p. A shell may have gaps between its marks, so its centre is a mean and needn't be a level. Weight in a distant band can pull a mark far out, and the centre too.", "Densities of states are of both spins, and are converged to about 5%, except beside narrow peaks and in dips. Those at the Fermi level are averaged over about 0.1 eV, so beside a steep edge they take in its tail."], "caution": "Some of these results are doubtful; see the notes after them.", "structure": {"cell": {"a": 4.037, "c": 19.684}, "sites": [["Zr", "2a", 0, 0, 0], ["Pd", "2b", 0, 0, 0.5], ["Pd", "4d", 0, 0.5, 0.25], ["Pd", "8g", 0, 0.5, 0.1003], ["Al", "4e", 0, 0, 0.3247]], "relaxed_in": "r²SCAN", "starting_structure": "a calculated one from the Alexandria database"}, "values": {"filled_shells": {"Zr 4d": {"electrons_per_atom": 2.7, "centre_eV": -3.26, "lower_mark_eV": -5.2, "upper_mark_eV": -0.8}, "Pd 4d": {"electrons_per_atom": 9.3, "centre_eV": -3.4, "lower_mark_eV": -5.1, "upper_mark_eV": -1.8}, "Al 3p": {"electrons_per_atom": 2.0, "centre_eV": -3.59, "lower_mark_eV": -5.7, "upper_mark_eV": -1.0}}, "states_at_the_fermi_level_per_eV_per_atom": 0.35, "mean_states_per_eV_per_atom_in_ranges_from_the_fermi_level": {"−1.5 to 0 eV": 0.42, "−0.3 to 0 eV": 0.22, "0 to 0.3 eV": 0.26, "0 to 1.5 eV": 0.41}, "shares_at_the_fermi_level_percent": {"Pd 4d": 31, "Al 3p": 16, "Zr 4d": 14, "the rest": 40}, "states_at_the_fermi_level_per_eV_per_atom_of_its_element": {"Zr 4d": 0.48, "Pd 4d": 0.15, "Al 3p": 0.27}}, "ground_state": {"method": "r²SCAN", "program": "our DFT code", "energy_above_hull_meV_per_atom": 89, "magnetic_order": "none"}, "notes_on_the_results": {"notes": ["Within 1.5 eV of the Fermi level the density of states, per eV and atom and averaged over about 0.1 eV, is highest (0.99) at −1.45 eV. Within 1.5 eV of the Fermi level it is lowest (0.12) at −0.25 eV.", "The rest of the states lies in shells that aren't named, such as most elements' outer s, or in no orbital, as between the atoms. At the Fermi level it is so large that the named shells are a poor description. Most metals' empty p shells aren't projected on, so their neighbours' counts and shares take in part of that weight."]}, "run_times": {"this_property": ["Our DFT code, r²SCAN single point with density of states (10 atoms, 9×9×9 k-mesh, 17×17×17 k-mesh for the density of states): 24 s on 16 vCPUs (AMD EPYC)."]}}